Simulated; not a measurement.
{"formula": "Ba6Sr8Ca", "space_group": "R-3", "property": "electric field gradients and quadrupole couplings", "method": {"name": "r²SCAN", "program": "dft", "known_error": "In our tests on 74 crystals, none a known magnet or with a U, 83 quadrupole couplings lay typically 10% from the measured ones, but small ones can be far off, and in four salts with nearly degenerate d orbitals Fe's Mössbauer splittings were mostly 1.6 to 3 times too large."}, "notes": ["The gradients are for atoms at rest. Vzz is the tensor's principal value of largest size. A coupling is the size of eQVzz/h, for the isotope's tabulated quadrupole moment Q (Stone, IAEA, INDC(NDS)-0833, 2021). A site's number counts its element's sites in the structure's order.", "The gradients are those of the magnetic state, whose order, uneven filling of the orbitals or slight distortion can give a site a gradient or an asymmetry that the structure's symmetry forbids. Where it makes a site's atoms differ, the largest is given. An NQR line leaves out the hyperfine field of that order, which would split it.", "The remaining notes are on the crystal's structure and ground state.", "r²SCAN can choose the wrong magnetic order, or give one to a crystal that really has none."], "caution": "The crystal's structure or ground state is in some doubt; see the notes after the results.", "structure": {"cell": {"a": 10.907, "c": 26.48}, "sites": [["Ba", "18f", 0.0221, 0.2522, 0.7097], ["Sr", "6c", 0, 0, 0.4243], ["Sr", "18f", 0.0541, 0.8012, 0.1331], ["Ca", "3a", 0, 0, 0]], "relaxed_in": "r²SCAN", "starting_structure": "a calculated one from the Alexandria database"}, "values": {"sites": {"Ba": {"Vzz_1e21_V_per_m2": 3.21, "asymmetry": 0.58, "isotope": "137Ba", "quadrupole_coupling_size_MHz": 18.3, "highest_NQR_line_MHz": 9.66}, "Sr1": {"Vzz_1e21_V_per_m2": 1.32, "asymmetry": 0.0, "isotope": "87Sr", "quadrupole_coupling_size_MHz": 9.76, "highest_NQR_line_MHz": 1.63}, "Sr2": {"Vzz_1e21_V_per_m2": 1.19, "asymmetry": 0.44, "isotope": "87Sr", "quadrupole_coupling_size_MHz": 8.8, "highest_NQR_line_MHz": 1.44}, "Ca": {"Vzz_1e21_V_per_m2": -0.27, "asymmetry": 0.0, "isotope": "43Ca", "quadrupole_coupling_size_MHz": 0.269, "highest_NQR_line_MHz": 0.058}}}, "ground_state": {"method": "r²SCAN", "program": "dft", "energy_above_hull_meV_per_atom": 29, "magnetic_order": "antiferromagnetic"}, "notes_on_the_results": {"notes": ["The remaining notes are on the crystal's structure and ground state.", "In r²SCAN, a gap as narrow as this crystal's is often half the real one, or less."]}, "run_times": {"this_property": ["r²SCAN single point with electric field gradients (15 atoms, 50 k-points, spin-polarised): 14 min on 16 vCPUs (AMD EPYC)."]}}